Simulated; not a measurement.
{"formula": "Sr2MgWN4", "space_group": "Pmmn", "property": "phonon spectrum", "method": {"name": "harmonic phonons by finite displacements in r²SCAN", "program": "Our DFT code for the forces and phonopy 4.13 for the interpolation, with our own scripts for the force constants and sums", "known_error": "In our tests of r²SCAN, 11 of 136 crystals with a measured structure had an imaginary mode, and in 7 crystals whose lowest mode was at 20i to 73i cm⁻¹, VASP's lay within 9 cm⁻¹ of it."}, "notes": ["The force constants are from frozen waves at 8 distinct wavevectors, on a superlattice that is at least 11 Å across.", "The LO–TO splitting is from Born charges and ε∞ found by perturbation theory in our DFT code with r²SCAN.", "The optical frequencies at Γ are without the shift of the longitudinal modes.", "The zone's boundary is listed only where a wave doubles the cell.", "The dispersion's lines are in the reciprocal axes of the conventional cell, and run from Γ up to the wave that doubles the primitive cell. A point with * is interpolated, which is least sure for the lowest branches, and can make a real mode imaginary. At ζ = 0 the longitudinal modes have their shift for that direction.", "A negative frequency is an imaginary one.", "Wavevectors q are in the reciprocal axes of the conventional cell.", "The values leave out spin–orbit coupling.", "The remaining notes are on the crystal's structure and ground state.", "The gap in r²SCAN is typically 20 to 30% too narrow, by our tests."], "caution": "Some of these results are doubtful; see the notes after them.", "values": {"has_imaginary_modes": true, "most_imaginary_frequency_cm-1": -39, "most_imaginary_at": "q = (0, 0, 1/2)", "highest_frequency_cm-1": 968, "optical_frequencies_at_gamma_cm-1": [22, 57, 81, 86, 105, 121, 125, 127, 131, 150, 153, 160, 161, 180, 184, 190, 194, 224, 236, 243, 289, 308, 319, 328, 333, 339, 345, 352, 389, 391, 399, 419, 425, 439, 453, 454, 477, 702, 743, 777, 790, 798, 807, 950, 958], "highest_longitudinal_frequency_at_gamma_cm-1": 968, "frequencies_at_zone_boundary_cm-1": {"q = (0, 0, 1/2)": [-39, 13, 47, 72, 76, 87, 108, 115, 118, 121, 123, 131, 138, 144, 159, 162, 162, 179, 182, 182, 191, 242, 261, 295, 299, 321, 331, 338, 340, 358, 369, 369, 370, 391, 420, 431, 447, 482, 482, 490, 700, 736, 790, 796, 805, 834, 951, 968], "q = (0, 1/2, 0)": [46, 46, 56, 56, 82, 82, 99, 99, 112, 112, 136, 136, 150, 150, 171, 171, 182, 182, 187, 187, 231, 231, 272, 272, 321, 321, 321, 321, 349, 349, 366, 366, 391, 391, 438, 438, 448, 448, 469, 469, 758, 758, 793, 793, 813, 813, 955, 955], "q = (0, 1/2, 1/2)": [50, 50, 73, 73, 86, 86, 114, 114, 128, 128, 133, 133, 145, 145, 162, 162, 169, 169, 175, 175, 212, 212, 278, 278, 305, 305, 339, 339, 347, 347, 356, 356, 384, 384, 431, 431, 469, 469, 485, 485, 739, 739, 793, 793, 809, 809, 959, 959], "q = (1/2, 0, 1/2)": [72, 72, 89, 89, 94, 94, 110, 110, 121, 121, 131, 131, 157, 157, 166, 166, 172, 172, 203, 203, 243, 243, 279, 279, 292, 292, 341, 341, 343, 343, 377, 377, 382, 382, 410, 410, 463, 463, 466, 466, 715, 715, 781, 781, 864, 864, 945, 945], "q = (1/2, 0, 0)": [77, 77, 78, 78, 92, 92, 112, 112, 123, 123, 140, 140, 140, 140, 173, 173, 185, 185, 205, 205, 240, 240, 278, 278, 305, 305, 340, 340, 347, 347, 371, 371, 404, 404, 422, 422, 435, 435, 465, 465, 719, 719, 764, 764, 878, 878, 946, 946], "q = (1/2, 1/2, 0)": [82, 82, 84, 84, 108, 108, 115, 115, 123, 123, 141, 141, 146, 146, 164, 164, 179, 179, 216, 216, 238, 238, 283, 283, 288, 288, 338, 338, 348, 348, 382, 382, 387, 387, 431, 431, 434, 434, 476, 476, 739, 739, 749, 749, 874, 874, 946, 946], "q = (1/2, 1/2, 1/2)": [91, 91, 105, 105, 108, 108, 119, 119, 129, 129, 136, 136, 145, 145, 146, 146, 170, 170, 210, 210, 238, 238, 276, 276, 304, 304, 336, 336, 338, 338, 366, 366, 385, 385, 414, 414, 460, 460, 471, 471, 746, 746, 760, 760, 864, 864, 946, 946]}, "dispersion_cm-1": {"(ζ, 0, 0)": {"ζ = 0": [0, 0, 0, 57, 75, 81, 86, 105, 121, 125, 127, 131, 150, 153, 161, 180, 184, 190, 193, 194, 224, 236, 243, 289, 308, 328, 331, 333, 339, 345, 389, 391, 399, 399, 419, 425, 439, 453, 454, 477, 702, 743, 777, 790, 807, 879, 950, 958], "ζ = 1/4*": [37, 44, 67, 76, 81, 105, 107, 111, 117, 126, 134, 138, 146, 146, 163, 180, 181, 188, 189, 202, 230, 233, 255, 289, 307, 313, 339, 342, 343, 345, 376, 389, 396, 402, 422, 427, 432, 447, 456, 473, 707, 735, 770, 771, 841, 884, 947, 954], "ζ = 1/2": [77, 77, 78, 78, 92, 92, 112, 112, 123, 123, 140, 140, 140, 140, 173, 173, 185, 185, 205, 205, 240, 240, 278, 278, 305, 305, 340, 340, 347, 347, 371, 371, 404, 404, 422, 422, 435, 435, 465, 465, 719, 719, 764, 764, 878, 878, 946, 946]}, "(0, ζ, 0)": {"ζ = 0": [0, 0, 0, 22, 57, 81, 86, 105, 121, 126, 127, 131, 153, 160, 161, 166, 180, 184, 190, 194, 224, 236, 243, 308, 312, 319, 328, 333, 342, 345, 352, 389, 391, 399, 419, 439, 448, 453, 454, 477, 743, 777, 790, 798, 807, 818, 950, 958], "ζ = 1/6*": [-11, 20, 40, 42, 57, 82, 86, 108, 113, 128, 130, 132, 151, 161, 162, 171, 178, 183, 189, 190, 225, 241, 241, 309, 311, 320, 323, 331, 346, 346, 351, 387, 389, 398, 422, 440, 445, 453, 459, 475, 744, 774, 790, 797, 808, 817, 951, 958], "ζ = 1/4*": [7, 28, 54, 55, 62, 83, 85, 98, 120, 123, 132, 136, 147, 162, 163, 174, 179, 182, 186, 188, 226, 239, 245, 304, 313, 320, 321, 329, 347, 350, 350, 383, 389, 396, 426, 441, 444, 453, 463, 474, 747, 771, 791, 796, 808, 816, 952, 957], "ζ = 1/2": [46, 46, 56, 56, 82, 82, 99, 99, 112, 112, 136, 136, 150, 150, 171, 171, 182, 182, 187, 187, 231, 231, 272, 272, 321, 321, 321, 321, 349, 349, 366, 366, 391, 391, 438, 438, 448, 448, 469, 469, 758, 758, 793, 793, 813, 813, 955, 955]}, "(0, 0, ζ)": {"ζ = 0": [0, 0, 0, 22, 57, 81, 86, 105, 121, 125, 127, 131, 150, 153, 160, 161, 180, 184, 194, 213, 224, 236, 243, 289, 308, 319, 328, 334, 339, 345, 352, 389, 391, 399, 419, 425, 453, 454, 473, 503, 702, 743, 777, 790, 798, 858, 950, 968], "ζ = 1/4*": [-28, 11, 55, 69, 76, 76, 87, 98, 112, 127, 129, 129, 140, 148, 157, 164, 176, 177, 187, 200, 210, 241, 254, 294, 298, 325, 332, 332, 339, 350, 355, 378, 384, 396, 420, 429, 451, 469, 476, 498, 701, 739, 789, 789, 797, 849, 951, 968], "ζ = 1/2": [-39, 13, 47, 72, 76, 87, 108, 115, 118, 121, 123, 131, 138, 144, 159, 162, 162, 179, 182, 182, 191, 242, 261, 295, 299, 321, 331, 338, 340, 358, 369, 369, 370, 391, 420, 431, 447, 482, 482, 490, 700, 736, 790, 796, 805, 834, 951, 968]}}, "density_of_states": {"bin_width_cm-1": 50, "percent_of_modes": [1, 11, 16, 12, 6, 5, 11, 9, 6, 7, 0, 0, 0, 0, 4, 5, 2, 2, 2, 2], "percent_imaginary": 0.1}, "mean_frequency_cm-1": null, "zero_point_energy_meV_per_atom": null, "vibrational_entropy_J_per_K_mol_atoms": null, "isochoric_heat_capacity_J_per_K_mol_atoms": null}, "structure": {"origin_choice": 2, "cell": {"a": 5.935, "b": 7.112, "c": 6.16}, "sites": [["Sr", "4e", 0.25, 0.0019, 0.238], ["Mg", "2a", 0.25, 0.25, 0.7872], ["W", "2b", 0.25, 0.75, 0.7982], ["N", "4e", 0.25, 0.5219, 0.6443], ["N", "4f", 0.5047, 0.25, 0.0143]], "relaxed_in": "r²SCAN", "starting_structure": "a calculated one from the Alexandria database"}, "ground_state": {"method": "r²SCAN", "program": "our DFT code", "energy_above_hull_meV_per_atom": 40, "magnetic_order": "none"}, "notes_on_the_results": {"notes": ["There are imaginary modes at 1 of the 8 wavevectors that were calculated. The lowest calculated mode is 39i cm⁻¹ at q = (0, 0, 1/2). It has 44% of its kinetic energy on W, 35% on Sr and 15% on N, and moves the atoms mostly along b. So the crystal would distort at 0 K, unless zero-point motion prevents it. Heat can make such a structure stable, which harmonic phonons can't show.", "The sums over the modes don't count as values, since they need every mode to be real. With every imaginary mode, which is 0.1% of all, taken as a real one of the same size, the sums over the zone give a mean frequency of 341 cm⁻¹, a zero-point energy of 63.4 meV per atom, and at 298 K an entropy of 22.9 and a heat capacity of 19.4 J/(K·mol of atoms). The lowest gap in the spectrum runs from 503 to 700 cm⁻¹.", "The remaining notes are on the crystal's structure and ground state.", "The crystal's relaxation began in space group Pmn2_1 with 16 atoms in the primitive cell, and ended within 0.03 Å of the higher symmetry of space group Pmmn."]}, "run_times": {"this_property": ["Our DFT code, r²SCAN single point (16 atoms, 128 k-points): 26 s on 4 vCPUs (AMD EPYC).", "Our DFT code, r²SCAN single point, 66 runs: from 8 s (16 atoms, 128 k-points) to 63 s (32 atoms, 64 k-points) on 16 vCPUs, summing to 31 min.", "Our DFT code, r²SCAN DFPT permittivity and Born charges with their ground state (16 atoms, 72 k-points, further k-points of its own for the field's response): 22 s on 16 vCPUs (AMD EPYC).", "phonopy, phonon spectrum and thermal properties from given force constants (16 atoms): 4 s on 4 vCPUs (AMD EPYC).", "phonopy, phonon density of states from given force constants (16 atoms): 3 s on 4 vCPUs (AMD EPYC).", "phonopy, phonon dispersion from given force constants (16 atoms): 2 s on 4 vCPUs (AMD EPYC).", "Together these used 8.3 vCPU-hours."]}}